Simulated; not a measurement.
{"formula": "La2HfO5", "space_group": "Pnma", "property": "infrared spectrum", "method": {"name": "r²SCAN, from the harmonic vibrations at Γ and the Born charges", "program": "dft", "known_error": "In our tests of r²SCAN on 200 measured infrared and Raman lines of 41 crystals, half of the frequencies were within 1.6% and nine in ten within 7%, soft ones worst, but no intensity was compared with a measurement."}, "notes": ["By symmetry, the optical modes are 16Ag + 8B1g + 16B2g + 8B3g, seen in Raman spectra alone; 15B1u + 7B2u + 15B3u, seen in infrared spectra alone; and 8Au, seen in neither.", "Only a few kinds of bond are examined in naming a mode's motion, so it may also stretch others.", "The lines are at their harmonic, transverse frequencies. Stability away from Γ wasn't calculated. Intensities are areas, averaged over directions and for a mole of the formula as it's written. A relative one has the largest as 100, and is null where symmetry forbids the line. Brackets give the direction of the field that is absorbed. Only the main shares of the kinetic energy are given.", "The values leave out spin–orbit coupling.", "The remaining notes are on the crystal's structure and ground state.", "The gap in r²SCAN is typically 20 to 30% too narrow, by our tests."], "structure": {"cell": {"a": 11.179, "b": 3.945, "c": 11.897}, "sites": [["La", "4c", 0.1101, 0.25, 0.2212], ["La", "4c", 0.1324, 0.25, 0.5629], ["Hf", "4c", 0.179, 0.25, 0.8821], ["O", "4c", 0.0118, 0.25, 0.8403], ["O", "4c", 0.2304, 0.25, 0.046], ["O", "4c", 0.2642, 0.25, 0.3857], ["O", "4c", 0.2632, 0.25, 0.7327], ["O", "4c", 0.4966, 0.25, 0.1023]], "relaxed_in": "r²SCAN", "starting_structure": "a calculated one from the Materials Project"}, "values": {"infrared_active_lines": 37, "strongest_line_cm-1": 303, "its_intensity_km_per_mol": 1024, "total_intensity_km_per_mol": 7102, "highest_polar_longitudinal_frequency_cm-1": 755, "lines": [{"frequency_cm-1": 51, "symmetry": "Ag", "relative_intensity": null, "raman_active": true, "kinetic_energy": "Hf 56%, La 30%"}, {"frequency_cm-1": 58, "symmetry": "B2g", "relative_intensity": null, "raman_active": true, "kinetic_energy": "La 49%, Hf 27%, O 24%"}, {"frequency_cm-1": 64, "symmetry": "Ag", "relative_intensity": null, "raman_active": true, "kinetic_energy": "La 55%, Hf 32%"}, {"frequency_cm-1": 68, "symmetry": "B1g", "relative_intensity": null, "raman_active": true, "kinetic_energy": "Hf 59%, La 32%"}, {"frequency_cm-1": 72, "symmetry": "B3g", "relative_intensity": null, "raman_active": true, "kinetic_energy": "Hf 54%, La 37%"}, {"frequency_cm-1": 75, "symmetry": "Au", "relative_intensity": null, "raman_active": false, "kinetic_energy": "La 59%, Hf 34%"}, {"frequency_cm-1": 82, "symmetry": "B1u (∥ c)", "relative_intensity": 0, "raman_active": false, "kinetic_energy": "La 65%, Hf 22%"}, {"frequency_cm-1": 90, "symmetry": "B3u (∥ a)", "relative_intensity": 2, "raman_active": false, "kinetic_energy": "La 51%, Hf 37%"}, {"frequency_cm-1": 96, "symmetry": "B3u (∥ a)", "relative_intensity": 0, "raman_active": false, "kinetic_energy": "La 62%, O 19%, Hf 19%"}, {"frequency_cm-1": 96, "symmetry": "Ag", "relative_intensity": null, "raman_active": true, "kinetic_energy": "La 82%"}, {"frequency_cm-1": 96, "symmetry": "B1u (∥ c)", "relative_intensity": 3, "raman_active": false, "kinetic_energy": "La 51%, Hf 27%, O 22%"}, {"frequency_cm-1": 99, "symmetry": "Au", "relative_intensity": null, "raman_active": false, "kinetic_energy": "La 73%, Hf 23%"}, {"frequency_cm-1": 100, "symmetry": "B2u (∥ b)", "relative_intensity": 0, "raman_active": false, "kinetic_energy": "La 72%, Hf 23%"}, {"frequency_cm-1": 101, "symmetry": "B1g", "relative_intensity": null, "raman_active": true, "kinetic_energy": "La 92%"}, {"frequency_cm-1": 105, "symmetry": "B3g", "relative_intensity": null, "raman_active": true, "kinetic_energy": "La 78%, Hf 16%"}, {"frequency_cm-1": 105, "symmetry": "Au", "relative_intensity": null, "raman_active": false, "kinetic_energy": "La 55%, Hf 37%"}, {"frequency_cm-1": 112, "symmetry": "B2g", "relative_intensity": null, "raman_active": true, "kinetic_energy": "Hf 46%, La 39%, O 15%"}, {"frequency_cm-1": 117, "symmetry": "B3u (∥ a)", "relative_intensity": 2, "raman_active": false, "kinetic_energy": "La 75%"}, {"frequency_cm-1": 117, "symmetry": "B3g", "relative_intensity": null, "raman_active": true, "kinetic_energy": "La 77%, Hf 23%"}, {"frequency_cm-1": 123, "symmetry": "B2u (∥ b)", "relative_intensity": 0, "raman_active": false, "kinetic_energy": "La 63%, Hf 36%"}, {"frequency_cm-1": 128, "symmetry": "B2g", "relative_intensity": null, "raman_active": true, "kinetic_energy": "La 79%, Hf 17%"}, {"frequency_cm-1": 129, "symmetry": "B1g", "relative_intensity": null, "raman_active": true, "kinetic_energy": "La 71%, Hf 28%"}, {"frequency_cm-1": 130, "symmetry": "Ag", "relative_intensity": null, "raman_active": true, "kinetic_energy": "La 48%, O 29%, Hf 22%"}, {"frequency_cm-1": 139, "symmetry": "B2g", "relative_intensity": null, "raman_active": true, "kinetic_energy": "La 52%, Hf 37%"}, {"frequency_cm-1": 147, "symmetry": "B1u (∥ c)", "relative_intensity": 1, "raman_active": false, "kinetic_energy": "La 48%, O 29%, Hf 23%"}, {"frequency_cm-1": 159, "symmetry": "Ag", "relative_intensity": null, "raman_active": true, "kinetic_energy": "La 67%, Hf 22%"}, {"frequency_cm-1": 160, "symmetry": "B3u (∥ a)", "relative_intensity": 0, "raman_active": false, "kinetic_energy": "La 61%, Hf 22%, O 17%"}, {"frequency_cm-1": 160, "symmetry": "B1u (∥ c)", "relative_intensity": 7, "raman_active": false, "kinetic_energy": "La 60%, Hf 29%"}, {"frequency_cm-1": 167, "symmetry": "B2g", "relative_intensity": null, "raman_active": true, "kinetic_energy": "La 54%, O 24%, Hf 22%"}, {"frequency_cm-1": 168, "symmetry": "B1u (∥ c)", "relative_intensity": 8, "raman_active": false, "kinetic_energy": "La 66%, Hf 17%, O 17%"}, {"frequency_cm-1": 170, "symmetry": "B3u (∥ a)", "relative_intensity": 13, "raman_active": false, "kinetic_energy": "La 52%, Hf 31%, O 18%"}, {"frequency_cm-1": 172, "symmetry": "B2g", "relative_intensity": null, "raman_active": true, "kinetic_energy": "La 76%, Hf 16%"}, {"frequency_cm-1": 186, "symmetry": "B1u (∥ c)", "relative_intensity": 2, "raman_active": false, "kinetic_energy": "O 60%, La 33%"}, {"frequency_cm-1": 199, "symmetry": "Ag", "relative_intensity": null, "raman_active": true, "kinetic_energy": "La 61%, O 27%"}, {"frequency_cm-1": 204, "symmetry": "Ag", "relative_intensity": null, "raman_active": true, "kinetic_energy": "O 77%, La 19%"}, {"frequency_cm-1": 204, "symmetry": "B3u (∥ a)", "relative_intensity": 0, "raman_active": false, "kinetic_energy": "O 67%, La 22%"}, {"frequency_cm-1": 211, "symmetry": "B2g", "relative_intensity": null, "raman_active": true, "kinetic_energy": "O 69%, La 29%"}, {"frequency_cm-1": 228, "symmetry": "B2u (∥ b)", "relative_intensity": 79, "raman_active": false, "kinetic_energy": "O 91%"}, {"frequency_cm-1": 228, "symmetry": "Au", "relative_intensity": null, "raman_active": false, "kinetic_energy": "O 92%"}, {"frequency_cm-1": 237, "symmetry": "Ag", "relative_intensity": null, "raman_active": true, "kinetic_energy": "O 69%, La 29%"}, {"frequency_cm-1": 247, "symmetry": "B2g", "relative_intensity": null, "raman_active": true, "kinetic_energy": "O 91%"}, {"frequency_cm-1": 249, "symmetry": "B3u (∥ a)", "relative_intensity": 58, "raman_active": false, "kinetic_energy": "O 91%"}, {"frequency_cm-1": 257, "symmetry": "B1u (∥ c)", "relative_intensity": 51, "raman_active": false, "kinetic_energy": "O 89%"}, {"frequency_cm-1": 260, "symmetry": "B1g", "relative_intensity": null, "raman_active": true, "kinetic_energy": "O 98%"}, {"frequency_cm-1": 261, "symmetry": "B3g", "relative_intensity": null, "raman_active": true, "kinetic_energy": "O 98%"}, {"frequency_cm-1": 274, "symmetry": "B3g", "relative_intensity": null, "raman_active": true, "kinetic_energy": "O 94%"}, {"frequency_cm-1": 277, "symmetry": "Au", "relative_intensity": null, "raman_active": false, "kinetic_energy": "O 95%"}, {"frequency_cm-1": 282, "symmetry": "B2u (∥ b)", "relative_intensity": 23, "raman_active": false, "kinetic_energy": "O 96%"}, {"frequency_cm-1": 287, "symmetry": "B1u (∥ c)", "relative_intensity": 0, "raman_active": false, "kinetic_energy": "O 99%"}, {"frequency_cm-1": 288, "symmetry": "B1g", "relative_intensity": null, "raman_active": true, "kinetic_energy": "O 97%"}, {"frequency_cm-1": 291, "symmetry": "B3u (∥ a)", "relative_intensity": 7, "raman_active": false, "kinetic_energy": "O 87%"}, {"frequency_cm-1": 303, "symmetry": "B2u (∥ b)", "relative_intensity": 100, "raman_active": false, "kinetic_energy": "O 93%"}, {"frequency_cm-1": 317, "symmetry": "B3g", "relative_intensity": null, "raman_active": true, "kinetic_energy": "O 95%"}, {"frequency_cm-1": 317, "symmetry": "B3u (∥ a)", "relative_intensity": 8, "raman_active": false, "kinetic_energy": "O 96%"}, {"frequency_cm-1": 321, "symmetry": "Ag", "relative_intensity": null, "raman_active": true, "kinetic_energy": "O 99%"}, {"frequency_cm-1": 322, "symmetry": "B2g", "relative_intensity": null, "raman_active": true, "kinetic_energy": "O 98%"}, {"frequency_cm-1": 326, "symmetry": "Ag", "relative_intensity": null, "raman_active": true, "kinetic_energy": "O 96%"}, {"frequency_cm-1": 326, "symmetry": "B2g", "relative_intensity": null, "raman_active": true, "kinetic_energy": "O 94%"}, {"frequency_cm-1": 329, "symmetry": "Au", "relative_intensity": null, "raman_active": false, "kinetic_energy": "O 97%"}, {"frequency_cm-1": 331, "symmetry": "B1u (∥ c)", "relative_intensity": 20, "raman_active": false, "kinetic_energy": "O 86%"}, {"frequency_cm-1": 333, "symmetry": "B3u (∥ a)", "relative_intensity": 26, "raman_active": false, "kinetic_energy": "O 93%"}, {"frequency_cm-1": 333, "symmetry": "B1g", "relative_intensity": null, "raman_active": true, "kinetic_energy": "O 97%"}, {"frequency_cm-1": 349, "symmetry": "B1u (∥ c)", "relative_intensity": 63, "raman_active": false, "kinetic_energy": "O 81%, Hf 18%"}, {"frequency_cm-1": 352, "symmetry": "Ag", "relative_intensity": null, "raman_active": true, "kinetic_energy": "O 83%, Hf 16%"}, {"frequency_cm-1": 365, "symmetry": "B2g", "relative_intensity": null, "raman_active": true, "kinetic_energy": "O 90%"}, {"frequency_cm-1": 369, "symmetry": "B1g", "relative_intensity": null, "raman_active": true, "kinetic_energy": "O 98%"}, {"frequency_cm-1": 373, "symmetry": "Au", "relative_intensity": null, "raman_active": false, "kinetic_energy": "O 98%"}, {"frequency_cm-1": 395, "symmetry": "B2u (∥ b)", "relative_intensity": 10, "raman_active": false, "kinetic_energy": "O 99%"}, {"frequency_cm-1": 396, "symmetry": "B3g", "relative_intensity": null, "raman_active": true, "kinetic_energy": "O 99%"}, {"frequency_cm-1": 396, "symmetry": "Ag", "relative_intensity": null, "raman_active": true, "kinetic_energy": "O 89%"}, {"frequency_cm-1": 410, "symmetry": "B1u (∥ c)", "relative_intensity": 6, "raman_active": false, "kinetic_energy": "O 96%"}, {"frequency_cm-1": 416, "symmetry": "B3u (∥ a)", "relative_intensity": 12, "raman_active": false, "kinetic_energy": "O 94%"}, {"frequency_cm-1": 427, "symmetry": "B2g", "relative_intensity": null, "raman_active": true, "kinetic_energy": "O 98%"}, {"frequency_cm-1": 452, "symmetry": "Ag", "relative_intensity": null, "raman_active": true, "kinetic_energy": "O 97%"}, {"frequency_cm-1": 462, "symmetry": "B2g", "relative_intensity": null, "raman_active": true, "kinetic_energy": "O 95%"}, {"frequency_cm-1": 466, "symmetry": "B1u (∥ c)", "relative_intensity": 0, "raman_active": false, "kinetic_energy": "O 96%"}, {"frequency_cm-1": 482, "symmetry": "B3u (∥ a)", "relative_intensity": 4, "raman_active": false, "kinetic_energy": "O 96%"}, {"frequency_cm-1": 512, "symmetry": "Ag", "relative_intensity": null, "raman_active": true, "kinetic_energy": "O 95%", "motion": "stretches Hf–O"}, {"frequency_cm-1": 513, "symmetry": "B1u (∥ c)", "relative_intensity": 63, "raman_active": false, "kinetic_energy": "O 95%", "motion": "stretches Hf–O"}, {"frequency_cm-1": 560, "symmetry": "B3u (∥ a)", "relative_intensity": 55, "raman_active": false, "kinetic_energy": "O 92%", "motion": "stretches Hf–O"}, {"frequency_cm-1": 576, "symmetry": "B3g", "relative_intensity": null, "raman_active": true, "kinetic_energy": "O 98%", "motion": "stretches Hf–O"}, {"frequency_cm-1": 576, "symmetry": "B2u (∥ b)", "relative_intensity": 41, "raman_active": false, "kinetic_energy": "O 98%", "motion": "stretches Hf–O"}, {"frequency_cm-1": 578, "symmetry": "B1g", "relative_intensity": null, "raman_active": true, "kinetic_energy": "O 98%", "motion": "stretches Hf–O"}, {"frequency_cm-1": 578, "symmetry": "Au", "relative_intensity": null, "raman_active": false, "kinetic_energy": "O 98%", "motion": "stretches Hf–O"}, {"frequency_cm-1": 579, "symmetry": "B2g", "relative_intensity": null, "raman_active": true, "kinetic_energy": "O 90%", "motion": "stretches Hf–O"}, {"frequency_cm-1": 586, "symmetry": "Ag", "relative_intensity": null, "raman_active": true, "kinetic_energy": "O 92%", "motion": "stretches Hf–O"}, {"frequency_cm-1": 632, "symmetry": "B3u (∥ a)", "relative_intensity": 2, "raman_active": false, "kinetic_energy": "O 93%", "motion": "stretches Hf–O"}, {"frequency_cm-1": 651, "symmetry": "B2g", "relative_intensity": null, "raman_active": true, "kinetic_energy": "O 93%", "motion": "stretches Hf–O"}, {"frequency_cm-1": 654, "symmetry": "B1u (∥ c)", "relative_intensity": 0, "raman_active": false, "kinetic_energy": "O 97%", "motion": "stretches Hf–O"}, {"frequency_cm-1": 718, "symmetry": "Ag", "relative_intensity": null, "raman_active": true, "kinetic_energy": "O 98%", "motion": "stretches Hf–O"}, {"frequency_cm-1": 724, "symmetry": "B3u (∥ a)", "relative_intensity": 22, "raman_active": false, "kinetic_energy": "O 97%", "motion": "stretches Hf–O"}, {"frequency_cm-1": 728, "symmetry": "B2g", "relative_intensity": null, "raman_active": true, "kinetic_energy": "O 96%", "motion": "stretches Hf–O"}, {"frequency_cm-1": 737, "symmetry": "B1u (∥ c)", "relative_intensity": 3, "raman_active": false, "kinetic_energy": "O 94%", "motion": "stretches Hf–O"}]}, "ground_state": {"method": "r²SCAN", "program": "dft", "energy_above_hull_meV_per_atom": 30, "magnetic_order": "none"}, "notes_on_the_results": {"notes": ["The Born charges, as means over directions and each element's atoms, are 4.07 for La, 4.28 for Hf and −2.48 for O. A line's dipole needn't follow from the mean Born charges, since their principal values run from −3.71 to −1.14 for O."]}, "run_times": {"this_property": ["r²SCAN DFPT Γ-point phonons, permittivity and Born charges with their ground state (32 atoms, 20 k-points, further k-points of its own for the field's response): 2.5 min on 16 vCPUs (AMD EPYC)."]}}